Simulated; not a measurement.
{"material": "amorphous Nb₀.₉La₀.₁O₂.₄ on GaN", "family": "amorphous insulators on GaN and silicon carbide", "design": {"channel": "GaN", "host": "Nb", "guest": "La", "share": 0.1, "nitrogen": 0}, "what": "one periodic stack of amorphous Nb₀.₉La₀.₁O₂.₄ and GaN(0001), with two interfaces", "formula": "Ga120La3Nb27H18N120O81", "method": "Quenched from the melt with the learned potential PET-MAD, and partly relaxed in r²SCAN with the channel's inner planes held. The barriers use this stack's line-up, HSE06 edges for the channel, and dielectric-dependent PBE0 edges for the vibrating glass. The channel is two mirrored halves, whose backs are capped with hydrogen and face each other across a gap.", "check_against_measurements": {"summary": "Barriers for holes were compared with 18 photoemission values from three groups, mostly of simple oxides on GaN. A change of insulator within one group's values was 0.63 eV off, against 1.03 eV for predicting no change, but among the metal oxides alone it was hardly better than predicting no change. Barriers for electrons failed the same check (1.6 eV off, no better than no change), and oxynitrides, the interface's own dipole and the other properties are unchecked.", "properties": {"barrier for holes": {"bar": "missed, with an error in a change of 0.63 eV, where 0.5 was allowed and predicting no change gives 1.03", "least_change_taken_as_resolved": "0.65 eV"}}, "failed": {"barrier for electrons": "an error in a change of 1.63 eV, against a bar of 0.50 and 1.60 for predicting no change"}}, "known_limit": "Against 12 measured cases on GaN and SiC, ten of this method's conduction edges were within about 0.8 eV, as often high as low. MgO's was about 3 eV too low, and that of an oxide of Al and Ti 1.5 eV too high. So a change in the barrier for electrons between insulators was no better than predicting none.", "caveats": ["By our own rule, a cell is partly crystallised if its cations' strongest Bragg peak is over half a perfect crystal's. Glassy ones have 0.15 to 0.4 of it, and some lie between.", "The hybrid's gaps of these glasses can miss those of real films by about 2 eV either way. Silica's is 9.9 eV against a measured 8.9 (Afanas'ev and Stesmans, 2000), and MgO's barriers on GaN are 2.3 eV for holes and 0.1 for electrons, against a measured 1.2 and 2.8 (Supardan and colleagues, 2019)."], "quench_ps": 13.8, "partly_crystallised": false, "strongest_bragg_peak_of_the_cations": 0.28, "barriers_ev": {"electrons": 0.889, "holes": 1.241}, "r2scan_gap_at_one_k_point_ev": 2.428, "largest_force_left_ev_angstrom": 0.405, "structure_from_learned_potential": {"lattice_angstrom": [[9.567, 5.524, 0.0], [-9.567, 5.524, 0.0], [0.0, 0.0, 48.442]], "sites_fractional": [["Ga", 0.0031, 0.5033, 0.5804], ["Ga", 0.1689, 0.8362, 0.5797], ["Ga", 0.0023, 0.0026, 0.579], ["Ga", 0.1684, 0.3351, 0.5792], ["Ga", 0.3363, 0.6711, 0.5776], ["Ga", 0.3361, 0.1711, 0.578], ["Ga", 0.4983, 0.5023, 0.5758], ["Ga", 0.6681, 0.8352, 0.579], ["Ga", 0.5023, 0.0026, 0.5791], ["Ga", 0.667, 0.3334, 0.5778], ["Ga", 0.8347, 0.6697, 0.5791], ["Ga", 0.8352, 0.1704, 0.5777], ["N", 0.1674, 0.6698, 0.5662], ["N", 0.3349, 0.0021, 0.5655], ["N", 0.1677, 0.1695, 0.5662], ["N", 0.3319, 0.5018, 0.565], ["N", 0.5029, 0.8367, 0.5661], ["N", 0.5015, 0.3355, 0.5647], ["N", 0.6688, 0.6705, 0.5654], ["N", 0.835, 0.002, 0.5655], ["N", 0.6679, 0.1683, 0.5657], ["N", 0.8371, 0.5025, 0.5666], ["N", 0.0014, 0.8352, 0.5668], ["N", 0.0023, 0.3372, 0.5662], ["Ga", 0.1663, 0.6671, 0.5258], ["Ga", 0.3334, 0.9999, 0.5256], ["Ga", 0.1667, 0.1671, 0.5256], ["Ga", 0.3326, 0.4999, 0.525], ["Ga", 0.5007, 0.834, 0.5255], ["Ga", 0.5001, 0.333, 0.5248], ["Ga", 0.6676, 0.6679, 0.5252], ["Ga", 0.8336, 0.0, 0.5254], ["Ga", 0.6665, 0.1666, 0.5253], ["Ga", 0.8345, 0.5005, 0.5259], ["Ga", 0.0004, 0.8336, 0.5259], ["Ga", 0.0006, 0.3343, 0.5257], ["N", 0.0, 0.5, 0.5124], ["N", 0.1667, 0.8333, 0.5124], ["N", 0.0, 0.0, 0.5124], ["N", 0.1667, 0.3333, 0.5124], ["N", 0.3333, 0.6667, 0.5124], ["N", 0.3333, 0.1667, 0.5124], ["N", 0.5, 0.5, 0.5124], ["N", 0.6667, 0.8333, 0.5124], ["N", 0.5, 0.0, 0.5124], ["N", 0.6667, 0.3333, 0.5124], ["N", 0.8333, 0.6667, 0.5124], ["N", 0.8333, 0.1667, 0.5124], ["Ga", 0.0, 0.5, 0.472], ["Ga", 0.1667, 0.8333, 0.472], ["Ga", 0.0, 0.0, 0.472], ["Ga", 0.1667, 0.3333, 0.472], ["Ga", 0.3333, 0.6667, 0.472], ["Ga", 0.3333, 0.1667, 0.472], ["Ga", 0.5, 0.5, 0.472], ["Ga", 0.6667, 0.8333, 0.472], ["Ga", 0.5, 0.0, 0.472], ["Ga", 0.6667, 0.3333, 0.472], ["Ga", 0.8333, 0.6667, 0.472], ["Ga", 0.8333, 0.1667, 0.472], ["N", 0.1667, 0.6667, 0.4588], ["N", 0.3333, 1.0, 0.4588], ["N", 0.1667, 0.1667, 0.4588], ["N", 0.3333, 0.5, 0.4588], ["N", 0.5, 0.8333, 0.4588], ["N", 0.5, 0.3333, 0.4588], ["N", 0.6667, 0.6667, 0.4588], ["N", 0.8333, 1.0, 0.4588], ["N", 0.6667, 0.1667, 0.4588], ["N", 0.8333, 0.5, 0.4588], ["N", 0.0, 0.8333, 0.4588], ["N", 1.0, 0.3333, 0.4588], ["Ga", 0.1667, 0.6667, 0.4184], ["Ga", 0.3333, 1.0, 0.4184], ["Ga", 0.1667, 0.1667, 0.4184], ["Ga", 0.3333, 0.5, 0.4184], ["Ga", 0.5, 0.8333, 0.4184], ["Ga", 0.5, 0.3333, 0.4184], ["Ga", 0.6667, 0.6667, 0.4184], ["Ga", 0.8333, 1.0, 0.4184], ["Ga", 0.6667, 0.1667, 0.4184], ["Ga", 0.8333, 0.5, 0.4184], ["Ga", 0.0, 0.8333, 0.4184], ["Ga", 1.0, 0.3333, 0.4184], ["N", 0.0, 0.5, 0.4051], ["N", 0.1667, 0.8333, 0.4051], ["N", 0.0, 0.0, 0.4051], ["N", 0.1667, 0.3333, 0.4051], ["N", 0.3333, 0.6667, 0.4051], ["N", 0.3333, 0.1667, 0.4051], ["N", 0.5, 0.5, 0.4051], ["N", 0.6667, 0.8333, 0.4051], ["N", 0.5, 0.0, 0.4051], ["N", 0.6667, 0.3333, 0.4051], ["N", 0.8333, 0.6667, 0.4051], ["N", 0.8333, 0.1667, 0.4051], ["Ga", 0.0, 0.5, 0.3647], ["Ga", 0.1667, 0.8333, 0.3647], ["Ga", 0.0, 0.0, 0.3647], ["Ga", 0.1667, 0.3333, 0.3647], ["Ga", 0.3333, 0.6667, 0.3647], ["Ga", 0.3333, 0.1667, 0.3647], ["Ga", 0.5, 0.5, 0.3647], ["Ga", 0.6667, 0.8333, 0.3647], ["Ga", 0.5, 0.0, 0.3647], ["Ga", 0.6667, 0.3333, 0.3647], ["Ga", 0.8333, 0.6667, 0.3647], ["Ga", 0.8333, 0.1667, 0.3647], ["N", 0.1667, 0.6667, 0.3515], ["N", 0.3333, 1.0, 0.3515], ["N", 0.1667, 0.1667, 0.3515], ["N", 0.3333, 0.5, 0.3515], ["N", 0.5, 0.8333, 0.3515], ["N", 0.5, 0.3333, 0.3515], ["N", 0.6667, 0.6667, 0.3515], ["N", 0.8333, 1.0, 0.3515], ["N", 0.6667, 0.1667, 0.3515], ["N", 0.8333, 0.5, 0.3515], ["N", 0.0, 0.8333, 0.3515], ["N", 1.0, 0.3333, 0.3515], ["H", 0.3333, 1.0, 0.3305], ["H", 0.1667, 0.1667, 0.3305], ["H", 0.3333, 0.5, 0.3305], ["H", 0.5, 0.8333, 0.3305], ["H", 0.6667, 0.6667, 0.3305], ["H", 0.6667, 0.1667, 0.3305], ["H", 0.8333, 0.5, 0.3305], ["H", 0.0, 0.8333, 0.3305], ["H", 1.0, 0.3333, 0.3305], ["Ga", 0.9989, 0.4978, 0.0024], ["Ga", 0.1686, 0.8337, 0.0017], ["Ga", 0.0076, 0.0022, 0.0008], ["Ga", 0.1664, 0.3342, 0.9994], ["Ga", 0.3302, 0.6648, 0.0009], ["Ga", 0.3381, 0.1668, 0.0025], ["Ga", 0.4926, 0.4946, 0.0015], ["Ga", 0.6724, 0.8342, 0.0002], ["Ga", 0.4984, 0.995, 0.9987], ["Ga", 0.6597, 0.3352, 0.9966], ["Ga", 0.8385, 0.6663, 0.9971], ["Ga", 0.8319, 0.1684, 0.0013], ["N", 0.1642, 0.6657, 0.0144], ["N", 0.3364, 0.9982, 0.0145], ["N", 0.1709, 0.1704, 0.0134], ["N", 0.3285, 0.4997, 0.0141], ["N", 0.5036, 0.8305, 0.013], ["N", 0.5013, 0.3338, 0.0147], ["N", 0.6679, 0.6622, 0.0114], ["N", 0.8383, 0.0031, 0.0133], ["N", 0.6615, 0.1678, 0.0114], ["N", 0.8284, 0.4981, 0.012], ["N", 0.9983, 0.83, 0.0135], ["N", 0.0, 0.3327, 0.0143], ["Ga", 0.1665, 0.6666, 0.0542], ["Ga", 0.3343, 0.9997, 0.0541], ["Ga", 0.1673, 0.1677, 0.0537], ["Ga", 0.3322, 0.4997, 0.0539], ["Ga", 0.5007, 0.8332, 0.0533], ["Ga", 0.5011, 0.3334, 0.0541], ["Ga", 0.6674, 0.6658, 0.0528], ["Ga", 0.8342, 0.0006, 0.0536], ["Ga", 0.665, 0.1674, 0.0526], ["Ga", 0.8314, 0.4996, 0.0528], ["Ga", 0.9992, 0.8321, 0.0536], ["Ga", 0.0005, 0.3332, 0.054], ["N", 0.0, 0.5, 0.0668], ["N", 0.1667, 0.8333, 0.0668], ["N", 0.0, 0.0, 0.0668], ["N", 0.1667, 0.3333, 0.0668], ["N", 0.3333, 0.6667, 0.0668], ["N", 0.3333, 0.1667, 0.0668], ["N", 0.5, 0.5, 0.0668], ["N", 0.6667, 0.8333, 0.0668], ["N", 0.5, 0.0, 0.0668], ["N", 0.6667, 0.3333, 0.0668], ["N", 0.8333, 0.6667, 0.0668], ["N", 0.8333, 0.1667, 0.0668], ["Ga", 0.0, 0.5, 0.1072], ["Ga", 0.1667, 0.8333, 0.1072], ["Ga", 0.0, 0.0, 0.1072], ["Ga", 0.1667, 0.3333, 0.1072], ["Ga", 0.3333, 0.6667, 0.1072], ["Ga", 0.3333, 0.1667, 0.1072], ["Ga", 0.5, 0.5, 0.1072], ["Ga", 0.6667, 0.8333, 0.1072], ["Ga", 0.5, 0.0, 0.1072], ["Ga", 0.6667, 0.3333, 0.1072], ["Ga", 0.8333, 0.6667, 0.1072], ["Ga", 0.8333, 0.1667, 0.1072], ["N", 0.1667, 0.6667, 0.1204], ["N", 0.3333, 1.0, 0.1204], ["N", 0.1667, 0.1667, 0.1204], ["N", 0.3333, 0.5, 0.1204], ["N", 0.5, 0.8333, 0.1204], ["N", 0.5, 0.3333, 0.1204], ["N", 0.6667, 0.6667, 0.1204], ["N", 0.8333, 1.0, 0.1204], ["N", 0.6667, 0.1667, 0.1204], ["N", 0.8333, 0.5, 0.1204], ["N", 0.0, 0.8333, 0.1204], ["N", 1.0, 0.3333, 0.1204], ["Ga", 0.1667, 0.6667, 0.1608], ["Ga", 0.3333, 1.0, 0.1608], ["Ga", 0.1667, 0.1667, 0.1608], ["Ga", 0.3333, 0.5, 0.1608], ["Ga", 0.5, 0.8333, 0.1608], ["Ga", 0.5, 0.3333, 0.1608], ["Ga", 0.6667, 0.6667, 0.1608], ["Ga", 0.8333, 1.0, 0.1608], ["Ga", 0.6667, 0.1667, 0.1608], ["Ga", 0.8333, 0.5, 0.1608], ["Ga", 0.0, 0.8333, 0.1608], ["Ga", 1.0, 0.3333, 0.1608], ["N", 0.0, 0.5, 0.1741], ["N", 0.1667, 0.8333, 0.1741], ["N", 0.0, 0.0, 0.1741], ["N", 0.1667, 0.3333, 0.1741], ["N", 0.3333, 0.6667, 0.1741], ["N", 0.3333, 0.1667, 0.1741], ["N", 0.5, 0.5, 0.1741], ["N", 0.6667, 0.8333, 0.1741], ["N", 0.5, 0.0, 0.1741], ["N", 0.6667, 0.3333, 0.1741], ["N", 0.8333, 0.6667, 0.1741], ["N", 0.8333, 0.1667, 0.1741], ["Ga", 0.0, 0.5, 0.2145], ["Ga", 0.1667, 0.8333, 0.2145], ["Ga", 0.0, 0.0, 0.2145], ["Ga", 0.1667, 0.3333, 0.2145], ["Ga", 0.3333, 0.6667, 0.2145], ["Ga", 0.3333, 0.1667, 0.2145], ["Ga", 0.5, 0.5, 0.2145], ["Ga", 0.6667, 0.8333, 0.2145], ["Ga", 0.5, 0.0, 0.2145], ["Ga", 0.6667, 0.3333, 0.2145], ["Ga", 0.8333, 0.6667, 0.2145], ["Ga", 0.8333, 0.1667, 0.2145], ["N", 0.1667, 0.6667, 0.2277], ["N", 0.3333, 1.0, 0.2277], ["N", 0.1667, 0.1667, 0.2277], ["N", 0.3333, 0.5, 0.2277], ["N", 0.5, 0.8333, 0.2277], ["N", 0.5, 0.3333, 0.2277], ["N", 0.6667, 0.6667, 0.2277], ["N", 0.8333, 1.0, 0.2277], ["N", 0.6667, 0.1667, 0.2277], ["N", 0.8333, 0.5, 0.2277], ["N", 0.0, 0.8333, 0.2277], ["N", 1.0, 0.3333, 0.2277], ["H", 0.3333, 1.0, 0.2487], ["H", 0.1667, 0.1667, 0.2487], ["H", 0.3333, 0.5, 0.2487], ["H", 0.5, 0.8333, 0.2487], ["H", 0.6667, 0.6667, 0.2487], ["H", 0.6667, 0.1667, 0.2487], ["H", 0.8333, 0.5, 0.2487], ["H", 0.0, 0.8333, 0.2487], ["H", 1.0, 0.3333, 0.2487], ["O", 0.624, 0.3659, 0.9594], ["O", 0.9733, 0.4878, 0.9646], ["O", 0.6012, 0.0282, 0.8609], ["La", 0.3018, 0.1151, 0.7107], ["Nb", 0.9702, 0.1073, 0.7034], ["Nb", 0.1909, 0.5147, 0.6345], ["O", 0.0865, 0.1146, 0.7381], ["O", 0.4425, 0.4491, 0.8633], ["Nb", 0.4355, 0.2824, 0.8561], ["Nb", 0.9772, 0.4868, 0.8096], ["Nb", 0.5546, 0.4738, 0.7059], ["O", 0.8065, 0.3753, 0.7455], ["O", 0.366, 0.1556, 0.965], ["O", 0.2035, 0.8581, 0.9644], ["O", 0.6591, 0.3473, 0.616], ["O", 0.292, 0.7758, 0.7734], ["O", 0.853, 0.1821, 0.7587], ["O", 0.5987, 0.474, 0.6677], ["O", 0.0094, 0.9493, 0.8307], ["Nb", 0.3282, 0.5534, 0.7086], ["Nb", 0.4398, 0.591, 0.8889], ["O", 0.7767, 0.7935, 0.9093], ["O", 0.351, 0.0375, 0.6701], ["Nb", 0.06, 0.3998, 0.8726], ["Nb", 0.987, 0.0917, 0.8275], ["Nb", 0.837, 0.0136, 0.6328], ["O", 0.3403, 0.1668, 0.616], ["O", 0.0636, 0.531, 0.8442], ["O", 0.4969, 0.0585, 0.7426], ["O", 0.049, 0.9899, 0.9641], ["O", 0.9138, 0.061, 0.9258], ["O", 0.9181, 0.9883, 0.7845], ["Nb", 0.792, 0.9977, 0.7609], ["Nb", 0.872, 0.8609, 0.9403], ["Nb", 0.7084, 0.3067, 0.8938], ["O", 0.9872, 0.0098, 0.6173], ["O", 0.8427, 0.0379, 0.6716], ["O", 0.8116, 0.0909, 0.8217], ["Nb", 0.4315, 0.8729, 0.7469], ["O", 0.7115, 0.1713, 0.9138], ["La", 0.5663, 0.2631, 0.7746], ["O", 0.1163, 0.3109, 0.962], ["O", 0.9863, 0.4085, 0.9149], ["O", 0.1802, 0.3608, 0.6177], ["O", 0.7915, 0.3564, 0.8115], ["O", 0.4925, 0.0099, 0.6171], ["O", 0.1005, 0.2784, 0.9017], ["O", 0.8859, 0.6904, 0.9562], ["O", 0.3926, 0.7533, 0.7161], ["O", 0.3323, 0.6598, 0.6161], ["O", 0.3314, 0.9632, 0.9193], ["Nb", 0.6873, 0.1554, 0.8336], ["O", 0.9953, 0.6398, 0.7921], ["O", 0.4892, 0.5058, 0.9173], ["O", 0.0458, 0.4134, 0.7821], ["O", 0.5204, 0.6112, 0.7215], ["O", 0.0331, 0.5841, 0.7403], ["O", 0.9367, 0.0471, 0.8706], ["O", 0.5297, 0.293, 0.9024], ["Nb", 0.2256, 0.0127, 0.9403], ["O", 0.8311, 0.1877, 0.9638], ["O", 0.5708, 0.7331, 0.8696], ["O", 0.8385, 0.1631, 0.6161], ["O", 0.1106, 0.1066, 0.685], ["O", 0.419, 0.4291, 0.9671], ["Nb", 0.8319, 0.5706, 0.7435], ["O", 0.6855, 0.5118, 0.7667], ["O", 0.5241, 0.314, 0.7226], ["O", 0.5047, 0.5015, 0.6139], ["Nb", 0.3411, 0.0161, 0.6327], ["O", 0.8214, 0.9558, 0.7252], ["O", 0.1348, 0.693, 0.9213], ["O", 0.7623, 0.5769, 0.7095], ["O", 0.9813, 0.2807, 0.7107], ["O", 0.9498, 0.7658, 0.7488], ["Nb", 0.1266, 0.7895, 0.7616], ["O", 0.4335, 0.2719, 0.8197], ["O", 0.2336, 0.8871, 0.7315], ["O", 0.5645, 0.0988, 0.8055], ["O", 0.7331, 0.8419, 0.964], ["O", 0.2702, 0.1963, 0.9233], ["O", 0.5942, 0.8838, 0.7647], ["O", 0.0356, 0.5112, 0.619], ["O", 0.8076, 0.6501, 0.6174], ["Nb", 0.4639, 0.3432, 0.9392], ["O", 0.2505, 0.5404, 0.8814], ["O", 0.85, 0.302, 0.8669], ["O", 0.8147, 0.4958, 0.9068], ["O", 0.1578, 0.9411, 0.7841], ["Nb", 0.1507, 0.1033, 0.7739], ["O", 0.453, 0.7637, 0.914], ["O", 0.4863, 0.9432, 0.9617], ["Nb", 0.9623, 0.5769, 0.9337], ["Nb", 0.971, 0.2535, 0.9378], ["O", 0.1421, 0.2108, 0.8023], ["O", 0.0645, 0.9439, 0.9132], ["Nb", 0.0958, 0.1094, 0.8925], ["O", 0.2999, 0.6603, 0.9636], ["O", 0.1998, 0.4742, 0.7354], ["O", 0.1864, 0.8576, 0.6178], ["O", 0.3307, 0.1943, 0.7615], ["O", 0.0809, 0.2889, 0.8481], ["O", 0.3535, 0.3945, 0.6972], ["O", 0.236, 0.5415, 0.6734], ["La", 0.689, 0.9472, 0.894], ["Nb", 0.6487, 0.4949, 0.6307], ["O", 0.6119, 0.2733, 0.8563], ["Nb", 0.9862, 0.388, 0.7443], ["Nb", 0.3496, 0.8074, 0.939], ["O", 0.2439, 0.1487, 0.8676], ["O", 0.6859, 0.8582, 0.6174]]}, "structure_after_r2scan": {"lattice_angstrom": [[9.567, 5.524, 0.0], [-9.567, 5.524, 0.0], [0.0, 0.0, 48.442]], "sites_fractional": [["Ga", 0.0018, 0.5026, 0.5794], ["Ga", 0.1683, 0.8343, 0.5796], ["Ga", 0.0027, 0.0016, 0.5787], ["Ga", 0.1678, 0.3356, 0.5802], ["Ga", 0.3358, 0.6699, 0.5779], ["Ga", 0.3356, 0.1698, 0.5786], ["Ga", 0.4988, 0.5013, 0.5773], ["Ga", 0.6677, 0.8335, 0.5792], ["Ga", 0.502, 0.0016, 0.5793], ["Ga", 0.667, 0.333, 0.5782], ["Ga", 0.8344, 0.6684, 0.5792], ["Ga", 0.8351, 0.1691, 0.5783], ["N", 0.1678, 0.6691, 0.5658], ["N", 0.3346, 0.0014, 0.5656], ["N", 0.1682, 0.1703, 0.5665], ["N", 0.3327, 0.501, 0.5655], ["N", 0.5027, 0.8357, 0.5661], ["N", 0.5011, 0.3348, 0.5651], ["N", 0.6682, 0.6689, 0.5656], ["N", 0.8347, 0.0011, 0.5655], ["N", 0.6681, 0.1676, 0.5659], ["N", 0.8359, 0.5016, 0.5661], ["N", 0.0012, 0.834, 0.5665], ["N", 0.0017, 0.3358, 0.5662], ["Ga", 0.1665, 0.6672, 0.5257], ["Ga", 0.3334, 1.0, 0.5257], ["Ga", 0.167, 0.1676, 0.5259], ["Ga", 0.3328, 0.4997, 0.5254], ["Ga", 0.5007, 0.8339, 0.5257], ["Ga", 0.4999, 0.3331, 0.5253], ["Ga", 0.6672, 0.6674, 0.5255], ["Ga", 0.8334, 1.0, 0.5256], ["Ga", 0.6667, 0.1666, 0.5256], ["Ga", 0.834, 0.5004, 0.5258], ["Ga", 0.0002, 0.8332, 0.5259], ["Ga", 0.0005, 0.3339, 0.5259], ["N", 0.0, 0.5, 0.5124], ["N", 0.1667, 0.8333, 0.5124], ["N", 0.0, 0.0, 0.5124], ["N", 0.1667, 0.3333, 0.5124], ["N", 0.3333, 0.6667, 0.5124], ["N", 0.3333, 0.1667, 0.5124], ["N", 0.5, 0.5, 0.5124], ["N", 0.6667, 0.8333, 0.5124], ["N", 0.5, 0.0, 0.5124], ["N", 0.6667, 0.3333, 0.5124], ["N", 0.8333, 0.6667, 0.5124], ["N", 0.8333, 0.1667, 0.5124], ["Ga", 0.0, 0.5, 0.472], ["Ga", 0.1667, 0.8333, 0.472], ["Ga", 0.0, 0.0, 0.472], ["Ga", 0.1667, 0.3333, 0.472], ["Ga", 0.3333, 0.6667, 0.472], ["Ga", 0.3333, 0.1667, 0.472], ["Ga", 0.5, 0.5, 0.472], ["Ga", 0.6667, 0.8333, 0.472], ["Ga", 0.5, 0.0, 0.472], ["Ga", 0.6667, 0.3333, 0.472], ["Ga", 0.8333, 0.6667, 0.472], ["Ga", 0.8333, 0.1667, 0.472], ["N", 0.1667, 0.6667, 0.4588], ["N", 0.3333, 1.0, 0.4588], ["N", 0.1667, 0.1667, 0.4588], ["N", 0.3333, 0.5, 0.4588], ["N", 0.5, 0.8333, 0.4588], ["N", 0.5, 0.3333, 0.4588], ["N", 0.6667, 0.6667, 0.4588], ["N", 0.8333, 1.0, 0.4588], ["N", 0.6667, 0.1667, 0.4588], ["N", 0.8333, 0.5, 0.4588], ["N", 0.0, 0.8333, 0.4588], ["N", 1.0, 0.3333, 0.4588], ["Ga", 0.1667, 0.6667, 0.4184], ["Ga", 0.3333, 1.0, 0.4184], ["Ga", 0.1667, 0.1667, 0.4184], ["Ga", 0.3333, 0.5, 0.4184], ["Ga", 0.5, 0.8333, 0.4184], ["Ga", 0.5, 0.3333, 0.4184], ["Ga", 0.6667, 0.6667, 0.4184], ["Ga", 0.8333, 1.0, 0.4184], ["Ga", 0.6667, 0.1667, 0.4184], ["Ga", 0.8333, 0.5, 0.4184], ["Ga", 0.0, 0.8333, 0.4184], ["Ga", 1.0, 0.3333, 0.4184], ["N", 0.0, 0.5, 0.4051], ["N", 0.1667, 0.8333, 0.4051], ["N", 0.0, 0.0, 0.4051], ["N", 0.1667, 0.3333, 0.4051], ["N", 0.3333, 0.6667, 0.4051], ["N", 0.3333, 0.1667, 0.4051], ["N", 0.5, 0.5, 0.4051], ["N", 0.6667, 0.8333, 0.4051], ["N", 0.5, 0.0, 0.4051], ["N", 0.6667, 0.3333, 0.4051], ["N", 0.8333, 0.6667, 0.4051], ["N", 0.8333, 0.1667, 0.4051], ["Ga", 0.0, 0.5, 0.3647], ["Ga", 0.1667, 0.8333, 0.3647], ["Ga", 0.0, 0.0, 0.3647], ["Ga", 0.1667, 0.3333, 0.3647], ["Ga", 0.3333, 0.6667, 0.3647], ["Ga", 0.3333, 0.1667, 0.3647], ["Ga", 0.5, 0.5, 0.3647], ["Ga", 0.6667, 0.8333, 0.3647], ["Ga", 0.5, 0.0, 0.3647], ["Ga", 0.6667, 0.3333, 0.3647], ["Ga", 0.8333, 0.6667, 0.3647], ["Ga", 0.8333, 0.1667, 0.3647], ["N", 0.1667, 0.6667, 0.3515], ["N", 0.3333, 1.0, 0.3515], ["N", 0.1667, 0.1667, 0.3515], ["N", 0.3333, 0.5, 0.3515], ["N", 0.5, 0.8333, 0.3515], ["N", 0.5, 0.3333, 0.3515], ["N", 0.6667, 0.6667, 0.3515], ["N", 0.8333, 1.0, 0.3515], ["N", 0.6667, 0.1667, 0.3515], ["N", 0.8333, 0.5, 0.3515], ["N", 0.0, 0.8333, 0.3515], ["N", 1.0, 0.3333, 0.3515], ["H", 0.3333, 1.0, 0.3305], ["H", 0.1667, 0.1667, 0.3305], ["H", 0.3333, 0.5, 0.3305], ["H", 0.5, 0.8333, 0.3305], ["H", 0.6667, 0.6667, 0.3305], ["H", 0.6667, 0.1667, 0.3305], ["H", 0.8333, 0.5, 0.3305], ["H", 0.0, 0.8333, 0.3305], ["H", 1.0, 0.3333, 0.3305], ["Ga", 0.9977, 0.4969, 0.0021], ["Ga", 0.1674, 0.8331, 0.0019], ["Ga", 0.0062, 0.0012, 0.0009], ["Ga", 0.1655, 0.3329, 0.9997], ["Ga", 0.3291, 0.6639, 0.0008], ["Ga", 0.3372, 0.1658, 0.0024], ["Ga", 0.4922, 0.4939, 0.0014], ["Ga", 0.6713, 0.8334, 0.0003], ["Ga", 0.4971, 0.9938, 0.9985], ["Ga", 0.6584, 0.334, 0.9962], ["Ga", 0.8375, 0.6656, 0.9976], ["Ga", 0.8308, 0.1673, 0.001], ["N", 0.1631, 0.6648, 0.0143], ["N", 0.3357, 0.9975, 0.0145], ["N", 0.1701, 0.1692, 0.0134], ["N", 0.3279, 0.4989, 0.014], ["N", 0.5024, 0.8298, 0.0129], ["N", 0.5006, 0.3327, 0.0146], ["N", 0.6671, 0.6617, 0.0115], ["N", 0.8374, 0.0023, 0.0133], ["N", 0.6607, 0.1668, 0.0113], ["N", 0.8273, 0.4968, 0.012], ["N", 0.9977, 0.8297, 0.0136], ["N", 0.9989, 0.3316, 0.0142], ["Ga", 0.1663, 0.6665, 0.0541], ["Ga", 0.3343, 0.9997, 0.054], ["Ga", 0.1673, 0.1676, 0.0537], ["Ga", 0.3321, 0.4997, 0.0538], ["Ga", 0.5004, 0.8332, 0.0533], ["Ga", 0.5011, 0.3333, 0.054], ["Ga", 0.6673, 0.6658, 0.0528], ["Ga", 0.8341, 0.0007, 0.0536], ["Ga", 0.6648, 0.1672, 0.0524], ["Ga", 0.8312, 0.4994, 0.0528], ["Ga", 0.9991, 0.8321, 0.0537], ["Ga", 0.0002, 0.333, 0.0539], ["N", 0.0, 0.5, 0.0668], ["N", 0.1667, 0.8333, 0.0668], ["N", 0.0, 0.0, 0.0668], ["N", 0.1667, 0.3333, 0.0668], ["N", 0.3333, 0.6667, 0.0668], ["N", 0.3333, 0.1667, 0.0668], ["N", 0.5, 0.5, 0.0668], ["N", 0.6667, 0.8333, 0.0668], ["N", 0.5, 0.0, 0.0668], ["N", 0.6667, 0.3333, 0.0668], ["N", 0.8333, 0.6667, 0.0668], ["N", 0.8333, 0.1667, 0.0668], ["Ga", 0.0, 0.5, 0.1072], ["Ga", 0.1667, 0.8333, 0.1072], ["Ga", 0.0, 0.0, 0.1072], ["Ga", 0.1667, 0.3333, 0.1072], ["Ga", 0.3333, 0.6667, 0.1072], ["Ga", 0.3333, 0.1667, 0.1072], ["Ga", 0.5, 0.5, 0.1072], ["Ga", 0.6667, 0.8333, 0.1072], ["Ga", 0.5, 0.0, 0.1072], ["Ga", 0.6667, 0.3333, 0.1072], ["Ga", 0.8333, 0.6667, 0.1072], ["Ga", 0.8333, 0.1667, 0.1072], ["N", 0.1667, 0.6667, 0.1204], ["N", 0.3333, 1.0, 0.1204], ["N", 0.1667, 0.1667, 0.1204], ["N", 0.3333, 0.5, 0.1204], ["N", 0.5, 0.8333, 0.1204], ["N", 0.5, 0.3333, 0.1204], ["N", 0.6667, 0.6667, 0.1204], ["N", 0.8333, 1.0, 0.1204], ["N", 0.6667, 0.1667, 0.1204], ["N", 0.8333, 0.5, 0.1204], ["N", 0.0, 0.8333, 0.1204], ["N", 1.0, 0.3333, 0.1204], ["Ga", 0.1667, 0.6667, 0.1608], ["Ga", 0.3333, 1.0, 0.1608], ["Ga", 0.1667, 0.1667, 0.1608], ["Ga", 0.3333, 0.5, 0.1608], ["Ga", 0.5, 0.8333, 0.1608], ["Ga", 0.5, 0.3333, 0.1608], ["Ga", 0.6667, 0.6667, 0.1608], ["Ga", 0.8333, 1.0, 0.1608], ["Ga", 0.6667, 0.1667, 0.1608], ["Ga", 0.8333, 0.5, 0.1608], ["Ga", 0.0, 0.8333, 0.1608], ["Ga", 1.0, 0.3333, 0.1608], ["N", 0.0, 0.5, 0.1741], ["N", 0.1667, 0.8333, 0.1741], ["N", 0.0, 0.0, 0.1741], ["N", 0.1667, 0.3333, 0.1741], ["N", 0.3333, 0.6667, 0.1741], ["N", 0.3333, 0.1667, 0.1741], ["N", 0.5, 0.5, 0.1741], ["N", 0.6667, 0.8333, 0.1741], ["N", 0.5, 0.0, 0.1741], ["N", 0.6667, 0.3333, 0.1741], ["N", 0.8333, 0.6667, 0.1741], ["N", 0.8333, 0.1667, 0.1741], ["Ga", 0.0, 0.5, 0.2145], ["Ga", 0.1667, 0.8333, 0.2145], ["Ga", 0.0, 0.0, 0.2145], ["Ga", 0.1667, 0.3333, 0.2145], ["Ga", 0.3333, 0.6667, 0.2145], ["Ga", 0.3333, 0.1667, 0.2145], ["Ga", 0.5, 0.5, 0.2145], ["Ga", 0.6667, 0.8333, 0.2145], ["Ga", 0.5, 0.0, 0.2145], ["Ga", 0.6667, 0.3333, 0.2145], ["Ga", 0.8333, 0.6667, 0.2145], ["Ga", 0.8333, 0.1667, 0.2145], ["N", 0.1667, 0.6667, 0.2277], ["N", 0.3333, 1.0, 0.2277], ["N", 0.1667, 0.1667, 0.2277], ["N", 0.3333, 0.5, 0.2277], ["N", 0.5, 0.8333, 0.2277], ["N", 0.5, 0.3333, 0.2277], ["N", 0.6667, 0.6667, 0.2277], ["N", 0.8333, 1.0, 0.2277], ["N", 0.6667, 0.1667, 0.2277], ["N", 0.8333, 0.5, 0.2277], ["N", 0.0, 0.8333, 0.2277], ["N", 1.0, 0.3333, 0.2277], ["H", 0.3333, 1.0, 0.2487], ["H", 0.1667, 0.1667, 0.2487], ["H", 0.3333, 0.5, 0.2487], ["H", 0.5, 0.8333, 0.2487], ["H", 0.6667, 0.6667, 0.2487], ["H", 0.6667, 0.1667, 0.2487], ["H", 0.8333, 0.5, 0.2487], ["H", 0.0, 0.8333, 0.2487], ["H", 1.0, 0.3333, 0.2487], ["O", 0.6196, 0.3573, 0.9589], ["O", 0.9669, 0.4781, 0.9645], ["O", 0.5994, 0.0106, 0.8569], ["La", 0.3056, 0.1141, 0.711], ["Nb", 0.9814, 0.1117, 0.7023], ["Nb", 0.1821, 0.5201, 0.6344], ["O", 0.0827, 0.0973, 0.7357], ["O", 0.4213, 0.4354, 0.8648], ["Nb", 0.4216, 0.2725, 0.858], ["Nb", 0.9714, 0.4877, 0.8091], ["Nb", 0.5509, 0.5086, 0.7042], ["O", 0.824, 0.4039, 0.7284], ["O", 0.3589, 0.1526, 0.9648], ["O", 0.1967, 0.8549, 0.9644], ["O", 0.6611, 0.3438, 0.6162], ["O", 0.3002, 0.7883, 0.7732], ["O", 0.8466, 0.2025, 0.7548], ["O", 0.6322, 0.4837, 0.6691], ["O", 0.9795, 0.9384, 0.8278], ["Nb", 0.3282, 0.5909, 0.7053], ["Nb", 0.4292, 0.5839, 0.8896], ["O", 0.7732, 0.7901, 0.9095], ["O", 0.3451, 0.0235, 0.6704], ["Nb", 0.0526, 0.3947, 0.8732], ["Nb", 0.9767, 0.092, 0.8269], ["Nb", 0.8388, 0.0056, 0.6326], ["O", 0.3383, 0.1596, 0.6166], ["O", 0.0532, 0.5186, 0.8439], ["O", 0.4924, 0.0839, 0.7416], ["O", 0.0433, 0.9883, 0.964], ["O", 0.9111, 0.0577, 0.9254], ["O", 0.9151, 0.0049, 0.7816], ["Nb", 0.7857, 0.0162, 0.759], ["Nb", 0.8661, 0.8559, 0.9407], ["Nb", 0.7029, 0.3022, 0.8937], ["O", 0.9892, 0.0038, 0.6168], ["O", 0.8519, 0.0236, 0.6711], ["O", 0.8133, 0.108, 0.8182], ["Nb", 0.4256, 0.8956, 0.7451], ["O", 0.6852, 0.1562, 0.9126], ["La", 0.548, 0.2748, 0.7772], ["O", 0.1187, 0.31, 0.9621], ["O", 0.971, 0.396, 0.9146], ["O", 0.1737, 0.3633, 0.6183], ["O", 0.7844, 0.3637, 0.8114], ["O", 0.4915, 0.0054, 0.6172], ["O", 0.0955, 0.2737, 0.9021], ["O", 0.8817, 0.6868, 0.9569], ["O", 0.4016, 0.7888, 0.7125], ["O", 0.3285, 0.6626, 0.6161], ["O", 0.3229, 0.9583, 0.919], ["Nb", 0.6791, 0.155, 0.8329], ["O", 0.0138, 0.6591, 0.7964], ["O", 0.482, 0.5024, 0.9178], ["O", 0.0321, 0.4205, 0.7791], ["O", 0.49, 0.6104, 0.7265], ["O", 0.038, 0.6039, 0.7427], ["O", 0.9275, 0.0414, 0.8699], ["O", 0.5246, 0.2969, 0.9018], ["Nb", 0.2178, 0.0081, 0.9403], ["O", 0.8293, 0.1797, 0.9633], ["O", 0.5627, 0.7214, 0.87], ["O", 0.8381, 0.1562, 0.6165], ["O", 0.1301, 0.1325, 0.6834], ["O", 0.4218, 0.4305, 0.967], ["Nb", 0.8399, 0.589, 0.7394], ["O", 0.7184, 0.5099, 0.7671], ["O", 0.4993, 0.3446, 0.721], ["O", 0.5084, 0.4998, 0.6152], ["Nb", 0.3386, 0.0079, 0.633], ["O", 0.8151, 0.9678, 0.7246], ["O", 0.127, 0.686, 0.9219], ["O", 0.7505, 0.6312, 0.7118], ["O", 0.9901, 0.2824, 0.7082], ["O", 0.9567, 0.7778, 0.7506], ["Nb", 0.1269, 0.7918, 0.7653], ["O", 0.4274, 0.2724, 0.8215], ["O", 0.2339, 0.896, 0.7338], ["O", 0.557, 0.1069, 0.8046], ["O", 0.7271, 0.8399, 0.9639], ["O", 0.265, 0.1912, 0.9228], ["O", 0.5894, 0.9086, 0.7626], ["O", 0.029, 0.5144, 0.6177], ["O", 0.8116, 0.6486, 0.6172], ["Nb", 0.4585, 0.3382, 0.9391], ["O", 0.2392, 0.5357, 0.882], ["O", 0.837, 0.2918, 0.8665], ["O", 0.8097, 0.494, 0.9072], ["O", 0.1616, 0.9493, 0.7868], ["Nb", 0.1389, 0.0972, 0.7739], ["O", 0.4444, 0.7593, 0.914], ["O", 0.4792, 0.9413, 0.9616], ["Nb", 0.9538, 0.5711, 0.9342], ["Nb", 0.9729, 0.2508, 0.9383], ["O", 0.1379, 0.2074, 0.8026], ["O", 0.0569, 0.9376, 0.9133], ["Nb", 0.0836, 0.1012, 0.8926], ["O", 0.2952, 0.6573, 0.9637], ["O", 0.1921, 0.4919, 0.7303], ["O", 0.1843, 0.8512, 0.6176], ["O", 0.32, 0.2019, 0.7621], ["O", 0.075, 0.2832, 0.849], ["O", 0.3922, 0.4849, 0.6827], ["O", 0.208, 0.5649, 0.6726], ["La", 0.6806, 0.9392, 0.8929], ["Nb", 0.6551, 0.4936, 0.6316], ["O", 0.5974, 0.2575, 0.8573], ["Nb", 0.9837, 0.3983, 0.74], ["Nb", 0.3426, 0.8041, 0.9392], ["O", 0.2277, 0.1346, 0.8672], ["O", 0.6856, 0.8506, 0.6175]]}, "definitions": "The barrier for holes is the channel's valence edge less the insulator's, and that for electrons is the insulator's conduction edge less the channel's. By our own rule, the glass's valence edge passes over one filled level for every 20 anions, which in oxides usually puts it 0.2 to 0.7 eV under the highest, and with nitrogen can put it further. Its conduction edge passes over up to as many empty levels that are spread over fewer than ten atoms.", "run_times": ["r²SCAN and HSE06 on the channel's crystal (4 atoms): 11 s on 16 vCPUs (Intel Xeon).", "melt, quench and vibrations of the glass with PET-MAD, 6 runs (102 atoms): 761 to 2,335 s each on 4 vCPUs (AMD EPYC, Intel Xeon).", "r²SCAN relaxation of the glass in the DFT code, 6 runs (102 atoms): 216 to 1,239 s each on 16 vCPUs (AMD EPYC, Intel Xeon).", "levels of the glass in the DFT code, once with HSE06 and twice with dielectric-dependent PBE0, 6 runs (102 atoms): 311 to 1,180 s each on 16 vCPUs (AMD EPYC, Intel Xeon).", "melt and quench of the insulator on the channel with PET-MAD, 10 runs (279 atoms): 1,283 to 3,893 s each on 16 vCPUs (AMD EPYC).", "r²SCAN relaxation of the stack in the DFT code, 10 runs (369 atoms): 440 to 789 s each on 16 vCPUs (AMD EPYC, Intel Xeon)."]}